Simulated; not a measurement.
{"formula": "HfTiPdCu", "space_group": "P4mm", "property": "electric field gradients and quadrupole couplings", "method": {"name": "r²SCAN", "program": "our DFT code", "known_error": "In our tests on 74 crystals, 83 quadrupole couplings of various elements lay typically 10% from the measured ones, and within 25% four times in five, though small ones can be far off."}, "notes": ["The gradients are for atoms at rest. Vzz is the tensor's principal value of largest size. A coupling is the size of eQVzz/h, for the isotope's tabulated quadrupole moment Q (Stone, IAEA, INDC(NDS)-0833, 2021).", "Spin–orbit coupling is left out, which can move the gradients at and beside Hf. In our tests it moved some heavy elements' by next to nothing, and Bi's in Bi₂Se₃ by over half.", "The gradient at Pd is what is left of large parts that cancel. In our repeats of gradients over 0.3 × 10²¹ V/m² that passed our other checks, our DFT code's and VASP's sizes differed by over a quarter at 3 of 36 sites of Pd and 12 of 55 of Pt."], "caution": "Some of these results are doubtful; see the notes after them.", "values": {"sites": {"Hf": {"Vzz_1e21_V_per_m2": 7.97, "asymmetry": 0.0, "isotope": "177Hf", "quadrupole_coupling_size_MHz": 650, "highest_NQR_line_MHz": 139}, "Ti": {"Vzz_1e21_V_per_m2": 1.5, "asymmetry": 0.0, "isotope": "49Ti", "quadrupole_coupling_size_MHz": 8.95, "highest_NQR_line_MHz": 1.92}, "Pd": {"Vzz_1e21_V_per_m2": -6.07, "asymmetry": 0.0, "isotope": "105Pd", "quadrupole_coupling_size_MHz": 96.8, "highest_NQR_line_MHz": 29.0}, "Cu": {"Vzz_1e21_V_per_m2": -2.15, "asymmetry": 0.0, "Vzz_axis": "along c (towards a neighbouring Ti)", "isotope": "63Cu", "quadrupole_coupling_size_MHz": 11.5, "highest_NQR_line_MHz": 5.73}}}, "structure": {"cell": {"a": 3.229, "c": 6.174}, "sites": [["Hf", "1a", 0, 0, 0], ["Ti", "1b", 0.5, 0.5, 0.301], ["Pd", "1a", 0, 0, 0.5273], ["Cu", "1b", 0.5, 0.5, 0.7546]], "relaxed_in": "r²SCAN", "starting_structure": "a calculated one from the Alexandria database"}, "ground_state": {"method": "r²SCAN", "program": "our DFT code", "energy_above_hull_meV_per_atom": 40, "magnetic_order": "none"}, "notes_on_the_results": {"notes": ["By Löwdin's projections, Cu's d orbitals hold 9.69 electrons, and dxy + dx²−y² − (dxz + dyz)/2 − dz² is +0.02, with z along the axis of Vzz. These counts move charge from anions to cations, so they compare only between sites with like neighbours, and to about 0.03 electron. A positive imbalance makes Vzz more positive, but uneven p orbitals, which aren't counted, often outweigh it.", "At Hf, Ti and Pd, a coarser mesh of k-points may change the gradient by up to a quarter, or by 0.04 × 10²¹ V/m² where it is small."]}, "run_times": {"this_property": ["Our DFT code, r²SCAN single point with electric field gradients (4 atoms, 15,552 k-points): 41 s on 16 vCPUs (AMD EPYC).", "Our DFT code, r²SCAN single point with electric field gradients (4 atoms, 5,832 k-points): 51 s on 4 vCPUs (AMD EPYC).", "Our DFT code, r²SCAN single point (4 atoms, 3,150 k-points): 42 s on 4 vCPUs (AMD EPYC).", "Together these used 17 vCPU-minutes."]}}